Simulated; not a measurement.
{"formula": "Li2InNpO6", "space_group": "R3", "property": "orbital make-up of the electronic states", "method": {"name": "r²SCAN, with Löwdin's projections of the states", "program": "our DFT code", "known_error": "In our tests on 61 crystals, our DFT code and VASP agreed within 0.05 eV on a centre and 1 point on a share nine times in ten, but another choice of orbitals often changes a share by 10 to 60% of itself, and typically moves a centre by 0.1 eV, or by 0.3 for an early metal's d and 0.7 for a metal's p."}, "notes": ["Our DFT code projects the states on free atoms' orbitals, made orthogonal by Löwdin's method, and our own script averages over energy, so counts and shares are approximate.", "A shell's centre is the mean energy of the middle 80% of its filled states, over all its element's atoms, and its marks are the means around their 10% and 90% points. Its count includes its share of the bonds, so a formally empty shell has one too.", "What a shell has below the lowest energy that is counted, as in the 2s bands of N, O and F, is left out, so its count can be short.", "Energies are from the valence-band top, and states are counted down to −12 eV, or −17 for In 5s. A shell may have gaps between its marks, so its centre is a mean and needn't be a level. Weight in a distant band can pull a mark far out, and the centre too.", "In reality the 5f states of Np are much changed by spin–orbit coupling and by correlation, which are left out, so their figures are only a rough guide.", "The shares of the highest filled and the lowest empty state are means over any states that are degenerate with them. Those within 0.3 eV can differ, since a flatter band nearby can outweigh that state.", "The rest of the states lies in shells that aren't named, such as most elements' outer s, or in no orbital, as between the atoms. Most metals' empty p shells aren't projected on, so their neighbours' counts and shares take in part of that weight.", "The d shell of Np is wide enough to take in part of the neighbours' states, so its weight in the filled states can be too high.", "These states are calculated without spin–orbit coupling, which would split In 5p.", "The remaining notes are on the crystal's structure and ground state.", "Where empty 5f levels set the gap, that in r²SCAN can be far narrower than a hybrid functional's, and we haven't tested it against measurement.", "With spin–orbit coupling a gap in r²SCAN is usually too narrow, so it needn't be nearer the real one than the gap without."], "structure": {"cell": {"a": 5.287, "c": 14.378}, "sites": [["Li", "3a", 0, 0, 0], ["Li", "3a", 0, 0, 0.487], ["In", "3a", 0, 0, 0.2109], ["Np", "3a", 0, 0, 0.7066], ["O", "9b", 0.0267, 0.3346, 0.7814], ["O", "9b", 0.0342, 0.6735, 0.2883]], "relaxed_in": "r²SCAN", "starting_structure": "a calculated one from the Alexandria database"}, "values": {"filled_shells": {"In 5s": {"electrons_per_atom": 0.6, "centre_eV": -5.27, "lower_mark_eV": -11.4, "upper_mark_eV": -2.7}, "In 5p": {"electrons_per_atom": 0.7, "centre_eV": -3.44, "lower_mark_eV": -4.3, "upper_mark_eV": -1.3}, "Np 6d": {"electrons_per_atom": 1.7, "centre_eV": -3.4, "lower_mark_eV": -4.5, "upper_mark_eV": -2.2}, "Np 5f": {"electrons_per_atom": 3.5, "centre_eV": -2.09, "lower_mark_eV": -3.5, "upper_mark_eV": -0.7}, "O 2p": {"electrons_per_atom": 4.7, "centre_eV": -2.1, "lower_mark_eV": -4.1, "upper_mark_eV": -0.5}}, "shares_within_0.3_eV_of_the_valence_band_top_percent": {"O 2p": 83, "Np 5f": 9, "the rest": 7}, "shares_within_0.3_eV_of_the_conduction_band_bottom_percent": {"Np 5f": 99, "O 2p": 1}, "shares_of_the_highest_filled_state_percent": {"O 2p": 79, "Np 5f": 13, "the rest": 8}, "shares_of_the_lowest_empty_state_percent": {"Np 5f": 99, "O 2p": 1}}, "ground_state": {"method": "r²SCAN", "program": "our DFT code", "energy_above_hull_meV_per_atom": 77, "magnetic_order": "none"}, "run_times": {"this_property": ["Our DFT code, r²SCAN single point with density of states (10 atoms, 6×6×6 k-mesh, 13×13×13 k-mesh for the density of states): 28 s on 16 vCPUs (Intel Xeon)."]}}